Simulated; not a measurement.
{"material": "amorphous Be₀.₆Ta₀.₄O₁.₆ on GaN", "family": "amorphous insulators on GaN and silicon carbide", "design": {"channel": "GaN", "host": "Be", "guest": "Ta", "share": 0.4, "nitrogen": 0}, "what": "one cell of amorphous Be₀.₆Ta₀.₄O₁.₆", "formula": "Be27Ta18O72", "method": "Quenched from the melt with the learned potential PET-MAD, which also gave the vibrations, and relaxed with its cell in r²SCAN (our DFT code). The gap with vibrations is from one snapshot, so its difference from the gap at rest is noisy. A gap is at Γ. It passes over one filled level for every 20 anions, and up to as many empty ones that are spread over fewer than ten atoms. The optical permittivity is from r²SCAN in VASP.", "check_against_measurements": {"summary": "Barriers for holes were compared with 18 photoemission values from three groups, mostly of simple oxides on GaN. A change of insulator within one group's values was 0.63 eV off, against 1.03 eV for predicting no change, but among the metal oxides alone it was hardly better than predicting no change. Barriers for electrons failed the same check (1.6 eV off, no better than no change), and oxynitrides, the interface's own dipole and the other properties are unchecked.", "properties": {"barrier for holes": {"bar": "missed, with an error in a change of 0.63 eV, where 0.5 was allowed and predicting no change gives 1.03", "least_change_taken_as_resolved": "0.65 eV"}}, "failed": {"barrier for electrons": "an error in a change of 1.63 eV, against a bar of 0.50 and 1.60 for predicting no change"}}, "known_limit": "Against 12 measured cases on GaN and SiC, ten of this method's conduction edges were within about 0.8 eV, as often high as low. MgO's was about 3 eV too low, and that of an oxide of Al and Ti 1.5 eV too high. So a change in the barrier for electrons between insulators was no better than predicting none.", "caveats": ["By our own rule, a cell is partly crystallised if its cations' strongest Bragg peak is over half a perfect crystal's. Glassy ones have 0.15 to 0.4 of it, and some lie between.", "The hybrid's gaps of these glasses can miss those of real films by about 2 eV either way. Silica's is 9.9 eV against a measured 8.9 (Afanas'ev and Stesmans, 2000), and MgO's barriers on GaN are 2.3 eV for holes and 0.1 for electrons, against a measured 1.2 and 2.8 (Supardan and colleagues, 2019)."], "quench_ps": 14.4, "partly_crystallised": false, "density_g_cm3": 5.566, "optical_permittivity_zz": 3.355, "gap_ev": {"r2scan": 4.239, "hse06": 5.309, "dielectric_dependent_pbe0": 6.54, "dielectric_dependent_pbe0_with_vibrations": 6.147}, "cations": {"Be": {"anions_around": 3.63, "median_bond_angstrom": 1.61}, "Ta": {"anions_around": 5.444, "median_bond_angstrom": 1.951}}, "largest_force_left_ev_angstrom": 0.019, "structure_from_learned_potential": {"lattice_angstrom": [[11.373, 0.0, 0.0], [0.0, 11.373, 0.0], [0.0, 0.0, 11.373]], "sites_fractional": [["Be", 0.1255, 0.1863, 0.7333], ["O", 0.6557, 0.7441, 0.1987], ["Be", 0.6239, 0.379, 0.1414], ["O", 0.7191, 0.9088, 0.4345], ["O", 0.777, 0.5958, 0.9232], ["O", 0.3892, 0.1152, 0.2825], ["O", 0.2098, 0.4222, 0.4909], ["Be", 0.909, 0.4572, 0.6625], ["O", 0.7673, 0.4791, 0.4597], ["Be", 0.505, 0.1615, 0.2045], ["O", 0.4147, 0.2924, 0.4589], ["O", 0.7205, 0.9468, 0.8703], ["O", 0.3479, 0.4603, 0.7008], ["O", 0.5441, 0.4983, 0.8241], ["Ta", 0.8122, 0.7331, 0.1736], ["O", 0.9851, 0.204, 0.4158], ["O", 0.0607, 0.1334, 0.6282], ["O", 0.0343, 0.7592, 0.6682], ["O", 0.1249, 0.0141, 0.0216], ["O", 0.7479, 0.3059, 0.1858], ["O", 0.9654, 0.2165, 0.9302], ["O", 0.1373, 0.3882, 0.0279], ["O", 0.8244, 0.7325, 0.5486], ["O", 0.2935, 0.3507, 0.2744], ["O", 0.098, 0.851, 0.8776], ["Be", 0.1683, 0.8002, 0.9768], ["Ta", 0.8645, 0.3273, 0.4496], ["O", 0.139, 0.3226, 0.7718], ["Be", 0.5487, 0.6167, 0.74], ["Be", 0.1032, 0.7811, 0.5478], ["Ta", 0.3508, 0.0709, 0.7727], ["O", 0.7608, 0.111, 0.0344], ["Ta", 0.624, 0.0764, 0.9433], ["O", 0.6264, 0.1006, 0.2564], ["O", 0.8883, 0.3304, 0.6077], ["O", 0.416, 0.6758, 0.7668], ["Be", 0.085, 0.1803, 0.5024], ["Ta", 0.4232, 0.8155, 0.8596], ["O", 0.6326, 0.1925, 0.8383], ["O", 0.5147, 0.0689, 0.4928], ["O", 0.3043, 0.7892, 0.9573], ["Be", 0.0834, 0.9903, 0.8882], ["Be", 0.3972, 0.2051, 0.0074], ["O", 0.4834, 0.888, 0.3233], ["Ta", 0.8581, 0.2392, 0.0817], ["O", 0.3376, 0.9388, 0.1371], ["O", 0.8497, 0.5808, 0.1469], ["O", 0.9647, 0.0148, 0.8072], ["Ta", 0.0287, 0.3602, 0.9048], ["O", 0.9766, 0.436, 0.3775], ["Be", 0.89, 0.8013, 0.648], ["O", 0.8965, 0.7731, 0.3091], ["O", 0.9063, 0.0149, 0.3361], ["Be", 0.9754, 0.0346, 0.6707], ["Be", 0.2741, 0.3257, 0.42], ["Be", 0.2161, 0.4349, 0.7241], ["Ta", 0.3495, 0.1047, 0.4426], ["Be", 0.3781, 0.8518, 0.2437], ["Be", 0.6695, 0.2385, 0.2862], ["O", 0.405, 0.7118, 0.2092], ["O", 0.4106, 0.3576, 0.0085], ["Ta", 0.0963, 0.5251, 0.451], ["Be", 0.1716, 0.9177, 0.3747], ["Be", 0.8527, 0.9449, 0.8273], ["O", 0.65, 0.714, 0.7486], ["O", 0.2424, 0.822, 0.2969], ["O", 0.2898, 0.5446, 0.1166], ["O", 0.5648, 0.7813, 0.9518], ["O", 0.1652, 0.6642, 0.5317], ["O", 0.0089, 0.5304, 0.5986], ["O", 0.5382, 0.2983, 0.24], ["O", 0.51, 0.1368, 0.0602], ["O", 0.3432, 0.9067, 0.7372], ["O", 0.8243, 0.8071, 0.027], ["O", 0.0643, 0.8659, 0.452], ["O", 0.5571, 0.5566, 0.6136], ["O", 0.608, 0.5135, 0.1671], ["Be", 0.8266, 0.5201, 0.0323], ["O", 0.2803, 0.1972, 0.0818], ["Ta", 0.2818, 0.3835, 0.1143], ["Ta", 0.8906, 0.8908, 0.4312], ["Ta", 0.5934, 0.9894, 0.374], ["O", 0.1912, 0.0879, 0.8097], ["O", 0.2689, 0.97, 0.4635], ["Ta", 0.2226, 0.0494, 0.1437], ["Ta", 0.532, 0.3448, 0.8729], ["O", 0.3685, 0.1515, 0.6313], ["O", 0.7311, 0.2438, 0.4064], ["O", 0.6376, 0.3562, 0.9948], ["O", 0.1788, 0.5682, 0.754], ["O", 0.5234, 0.3227, 0.6863], ["O", 0.9021, 0.9403, 0.6008], ["O", 0.939, 0.4625, 0.8092], ["O", 0.4826, 0.9876, 0.8743], ["O", 0.4575, 0.4988, 0.3443], ["Be", 0.4829, 0.4523, 0.6692], ["Be", 0.4544, 0.3628, 0.3362], ["O", 0.1353, 0.5967, 0.3009], ["O", 0.4024, 0.2022, 0.8674], ["Ta", 0.7189, 0.7612, 0.8908], ["O", 0.8938, 0.4005, 0.0202], ["Be", 0.0119, 0.8048, 0.7932], ["O", 0.6233, 0.6614, 0.409], ["Be", 0.4534, 0.2622, 0.5908], ["Be", 0.0956, 0.625, 0.6587], ["Ta", 0.709, 0.603, 0.5429], ["Be", 0.3139, 0.5861, 0.7395], ["O", 0.2113, 0.2033, 0.4536], ["O", 0.8687, 0.8074, 0.7929], ["O", 0.1302, 0.037, 0.2833], ["O", 0.9671, 0.1849, 0.1821], ["Be", 0.8192, 0.532, 0.811], ["Ta", 0.5386, 0.6178, 0.27], ["O", 0.1273, 0.7392, 0.0888], ["Ta", 0.2274, 0.6837, 0.2014], ["Be", 0.9974, 0.1146, 0.3029], ["O", 0.7881, 0.5315, 0.6839]]}, "structure_after_r2scan": {"lattice_angstrom": [[10.912, 0.053, 0.447], [0.053, 11.642, 0.29], [0.447, 0.29, 10.951]], "sites_fractional": [["Be", 0.0821, 0.1916, 0.7644], ["O", 0.707, 0.7161, 0.1324], ["Be", 0.6549, 0.362, 0.1264], ["O", 0.7094, 0.8916, 0.4174], ["O", 0.7568, 0.5992, 0.9362], ["O", 0.4157, 0.1071, 0.2995], ["O", 0.2191, 0.4123, 0.5135], ["Be", 0.8841, 0.464, 0.6568], ["O", 0.7682, 0.492, 0.4488], ["Be", 0.5229, 0.1633, 0.2059], ["O", 0.4238, 0.2886, 0.4526], ["O", 0.7097, 0.9347, 0.8995], ["O", 0.3335, 0.4754, 0.6999], ["O", 0.5287, 0.4937, 0.8231], ["Ta", 0.9108, 0.7327, 0.1472], ["O", 0.9778, 0.208, 0.4126], ["O", 0.0328, 0.1366, 0.6451], ["O", 0.0222, 0.746, 0.6679], ["O", 0.1045, 0.9718, 0.0223], ["O", 0.778, 0.2871, 0.1775], ["O", 0.9976, 0.2374, 0.8914], ["O", 0.1361, 0.4041, 0.0131], ["O", 0.8075, 0.7401, 0.5598], ["O", 0.2672, 0.3695, 0.2796], ["O", 0.1029, 0.8351, 0.8671], ["Be", 0.1457, 0.832, 0.9973], ["Ta", 0.8586, 0.3389, 0.4443], ["O", 0.1438, 0.3239, 0.7418], ["Be", 0.5171, 0.6262, 0.7656], ["Be", 0.1063, 0.7647, 0.5452], ["Ta", 0.351, 0.0706, 0.7868], ["O", 0.7771, 0.1209, 0.0099], ["Ta", 0.6271, 0.0765, 0.9411], ["O", 0.6504, 0.1009, 0.2565], ["O", 0.8681, 0.3397, 0.6071], ["O", 0.3726, 0.6684, 0.8063], ["Be", 0.0702, 0.1824, 0.5133], ["Ta", 0.4254, 0.8098, 0.8776], ["O", 0.6332, 0.1847, 0.8165], ["O", 0.5043, 0.0203, 0.5024], ["O", 0.2935, 0.7928, 0.0083], ["Be", 0.0794, 0.9737, 0.8756], ["Be", 0.3904, 0.2094, 0.019], ["O", 0.5007, 0.8892, 0.259], ["Ta", 0.8888, 0.2329, 0.0514], ["O", 0.3247, 0.9958, 0.1175], ["O", 0.9054, 0.5813, 0.1254], ["O", 0.9513, 0.9994, 0.8234], ["Ta", 0.0462, 0.4063, 0.8719], ["O", 0.9984, 0.4377, 0.3723], ["Be", 0.8741, 0.7997, 0.6649], ["O", 0.8937, 0.7647, 0.3109], ["O", 0.9017, 0.0151, 0.341], ["Be", 0.9533, 0.0288, 0.6836], ["Be", 0.277, 0.3201, 0.4199], ["Be", 0.2333, 0.402, 0.6569], ["Ta", 0.3477, 0.0951, 0.4605], ["Be", 0.3748, 0.9102, 0.2127], ["Be", 0.6891, 0.2294, 0.2834], ["O", 0.4304, 0.6719, 0.2025], ["O", 0.4176, 0.3543, 0.0161], ["Ta", 0.1139, 0.5233, 0.4457], ["Be", 0.1762, 0.9141, 0.3686], ["Be", 0.8568, 0.9133, 0.8847], ["O", 0.5864, 0.7349, 0.8116], ["O", 0.2621, 0.8357, 0.2697], ["O", 0.2838, 0.5542, 0.0876], ["O", 0.5351, 0.8038, 0.0108], ["O", 0.1766, 0.6495, 0.5429], ["O", 0.9963, 0.5339, 0.5869], ["O", 0.558, 0.2934, 0.2298], ["O", 0.5121, 0.143, 0.0642], ["O", 0.3481, 0.9094, 0.7558], ["O", 0.8625, 0.8375, 0.0188], ["O", 0.0657, 0.8449, 0.4413], ["O", 0.5406, 0.5923, 0.6195], ["O", 0.678, 0.4938, 0.1448], ["Be", 0.8072, 0.5153, 0.0572], ["O", 0.2559, 0.2144, 0.086], ["Ta", 0.2709, 0.3963, 0.1109], ["Ta", 0.8855, 0.8844, 0.435], ["Ta", 0.5859, 0.9767, 0.3558], ["O", 0.1808, 0.0828, 0.8202], ["O", 0.2604, 0.9639, 0.4674], ["Ta", 0.1769, 0.0694, 0.1268], ["Ta", 0.5379, 0.3368, 0.8654], ["O", 0.3822, 0.1542, 0.6356], ["O", 0.7183, 0.2606, 0.4124], ["O", 0.655, 0.3444, 0.9757], ["O", 0.1316, 0.5546, 0.7892], ["O", 0.523, 0.3409, 0.6735], ["O", 0.8934, 0.9347, 0.6044], ["O", 0.9091, 0.4678, 0.799], ["O", 0.478, 0.9911, 0.8882], ["O", 0.5099, 0.4848, 0.3359], ["Be", 0.477, 0.4708, 0.6762], ["Be", 0.499, 0.3556, 0.3428], ["O", 0.1668, 0.6152, 0.3018], ["O", 0.3976, 0.2053, 0.8731], ["Ta", 0.6995, 0.7602, 0.9579], ["O", 0.9011, 0.3977, 0.0107], ["Be", 0.0056, 0.7827, 0.801], ["O", 0.6355, 0.6755, 0.3811], ["Be", 0.4629, 0.2672, 0.5864], ["Be", 0.0774, 0.6142, 0.6645], ["Ta", 0.7003, 0.614, 0.5339], ["Be", 0.2777, 0.5762, 0.7709], ["O", 0.2083, 0.2013, 0.4653], ["O", 0.8551, 0.7908, 0.8108], ["O", 0.1284, 0.0349, 0.292], ["O", 0.0023, 0.1663, 0.1574], ["Be", 0.7902, 0.5417, 0.8165], ["Ta", 0.5826, 0.6066, 0.245], ["O", 0.0886, 0.7499, 0.1109], ["Ta", 0.2596, 0.6981, 0.1762], ["Be", 0.9937, 0.1155, 0.3079], ["O", 0.7586, 0.5404, 0.6835]]}, "run_times": ["r²SCAN and HSE06 on the channel's crystal in our DFT code (4 atoms): 11 s on 16 vCPUs (Intel Xeon).", "melt, quench and vibrations of the glass with PET-MAD, 6 runs (117 atoms): 2,863 to 4,003 s each on 4 vCPUs (AMD EPYC).", "r²SCAN relaxation of the glass in our DFT code, 6 runs (117 atoms): 340 to 501 s each on 16 vCPUs (AMD EPYC, Intel Xeon).", "levels of the glass in our DFT code, once with HSE06 and twice with dielectric-dependent PBE0, 6 runs (117 atoms): 192 to 860 s each on 16 vCPUs (AMD EPYC, Intel Xeon).", "melt and quench of the insulator on the channel with PET-MAD, 10 runs (294 atoms): 1,228 to 2,573 s each on 16 vCPUs (AMD EPYC).", "r²SCAN relaxation of the stack in our DFT code, 10 runs (384 atoms): 313 to 788 s each on 16 vCPUs (AMD EPYC, Intel Xeon)."]}